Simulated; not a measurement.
{"formula": "PbSCl", "space_group": "C2/m", "property": "refractive index and optical absorption", "method": {"name": "r²SCAN+rVV10 by independent particles, moved to HSE06's gap, without excitons, local fields, phonons or spin–orbit coupling", "program": "dft", "known_error": "In our tests on 54 crystals with direct gaps over 1.2 eV, it missed the refractive index measured below the gap by 3% on average, while Abbe numbers were about a quarter too high, and absorption near the edge was often only half the measured."}, "notes": ["Local fields, which are strong in a molecule or a molecular ion, would lower the index most along its bonds, and can halve the birefringence. If p, d or f levels of Pb form a band edge, spin–orbit coupling mixes them, which can brighten a weak or forbidden transition, though not one that parity forbids, and can shrink the spread between polarisations.", "The onsets share the error of HSE06's gap. In our tests on ten halides of Tl or Pb, HSE06 without spin–orbit coupling missed the measured gap by 0.3 eV on average, either way.", "In our tests on five halides of Tl or Pb, HSE06's gap with the coupling was 0.4 to 1.0 eV narrower than the measured one.", "Coordinates of k are in the reciprocal axes of the conventional cell.", "The remaining notes are on the crystal's structure and ground state.", "Without spin–orbit coupling, the gap in r²SCAN+rVV10 of a compound of Pb, Bi or Po can be far wider than the real one, as it is in PbTe and Bi₂Te₃.", "With spin–orbit coupling a gap in r²SCAN+rVV10 is usually too narrow, so it needn't be nearer the real one than the gap without."], "caution": "Some of these results are doubtful; see the notes after them.", "values": {"refractive_index_at_long_wavelengths": 2.44, "electronic_permittivity": 5.94, "refractive_index_at_589_nm": 2.67, "refractive_index_at_589_nm_by_polarisation": {"along b": 2.59, "perpendicular to the ab plane": 2.59, "along a": 2.81}, "birefringence_at_long_wavelengths": 0.221, "birefringence_at_589_nm": 0.222, "abbe_number": null, "onset_of_direct_absorption_at_1_per_μm_eV": 2.23, "onset_above_band_gap_eV": 0.08, "onset_of_direct_absorption_at_10_per_μm_eV": 2.95, "direct_absorption_at_589_nm_per_μm": 0, "efficiency_of_an_ideal_solar_cell_0.5_μm_thick_by_direct_absorption_percent": 16.3}, "structure": {"cell": {"a": 9.436, "b": 4.451, "c": 7.95, "beta": 95.44}, "sites": [["Pb", "4i", 0.1734, 0, 0.249], ["S", "4i", 0.3976, 0, 0.535], ["Cl", "4i", 0.137, 0, 0.8456]], "relaxed_in": "r²SCAN+rVV10", "starting_structure": "a calculated one, made by putting other elements into a structure from the Materials Project or the Crystallography Open Database and relaxing it with the learned potential PET-OMat"}, "ground_state": {"method": "r²SCAN+rVV10", "program": "dft", "energy_above_hull_meV_per_atom": 36, "magnetic_order": "none"}, "notes_on_the_results": {"notes": ["Every transition is moved up by 0.49 eV, which makes the least direct gap 2.20 eV, as in HSE06. The band gap in HSE06 is 2.15 eV, and without phonons nothing is absorbed between the two.", "The transition across r²SCAN+rVV10's least direct gap, at a point near k = (0.94, 0, 0.42), is weak: its Kane energy 2|p|²/m is 0.55 eV, as a mean over polarisations. The first transition at that point whose mean Kane energy is 1 eV or more lies 1.83 eV higher.", "Some polarisation reaches 1 per μm at 2.20 eV, and at 2.80 eV all of them do, a spread of 0.60 eV. The first polarisation lies at 46° from c and the last along b, 90° apart.", "Up to 9 eV, the mean ε₂, smoothed by 0.1 eV, has a peak of 9.6 at 5.2 eV.", "The mean index rises by 0.1824 from 656 to 486 nm, for an Abbe number of 9.2, which doesn't count, since the crystal absorbs at or near those wavelengths.", "Sunlight (AM1.5G) offers 11.5 mA/cm² above the band gap of 2.15 eV, of which a film 500 nm thick on a mirror, with no reflection at its front, absorbs 9.6. With only the radiative loss of a perfect absorber with that gap, a film's efficiency would be 16.3%.", "Spin–orbit coupling, which is left out, narrows the least direct gap by 0.25 eV, and may move the onsets by as much. The absorption at 589 nm could then be much stronger."]}, "run_times": {"this_property": ["HSE06 single point with band energies (6 atoms, 75 k-points, bands at 5 k-points): 11 s on 16 vCPUs (Intel Xeon).", "r²SCAN+rVV10 single point with independent-particle optics (6 atoms, 108 k-points, 58 bands, k·p interpolation between the k-points): 38 s on 4 vCPUs (Intel Xeon).", "r²SCAN+rVV10 single point with independent-particle optics (6 atoms, 108 k-points, 1 k-point for the optics, 12 empty bands): 22 s on 4 vCPUs (Intel Xeon).", "Together these used 6.9 vCPU-minutes."]}}